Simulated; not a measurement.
{"material": "amorphous SiO₂/largely crystalline HfO₂ with an oxide layer of 50% Mg and 50% Zr", "family": "dipole layers between amorphous silica and largely crystalline hafnia", "design": {"dopant": "Zr", "codopant": "Mg", "share": 50}, "added_cations_1e14_per_cm2": {"Mg": 3.63, "Zr": 3.63}, "method": "Learned potentials made this structure. NEP89 quenched the two films, and PET-MAD relaxed them, and then, with every mass set to 25 u, melted the middle of the stack at 5000 K, held it at 3200 K for 4.5 ps, cooled it to 1400 K in 9 ps and then to 100 K, and relaxed it. r²SCAN at 500 eV (PAW, Γ point, dipole correction) then relaxed it for up to 12 steps, towards 0.12 eV/Å. Atoms tagged 0 stayed where the potentials put them, and those tagged 2 moved as one body. The undoped stacks' and crystalline oxides' values were calculated beforehand in the DFT code, with the same PAW files. A threshold shift is the vacuum step of a blank, which is the same stack with a layer of HfO₂, less this stack's.", "check_against_measurements": "This method missed its check: for six elements, differences between mean shifts were 0.32 V off, where 0.25 was allowed and predicting no change gives 0.44. That supports a large change's direction, and not its size. The other quantities are unchecked. No measured shift was compared for Zr.", "limits": "There is no silicon channel, gate metal or fixed charge, and the layer was put at the interface by hand. The potentials have no explicit long-range electrostatics. PET-MAD's energies favour large dipoles more than r²SCAN's do, so it probably exaggerates differences between layers. The slab's free faces can set its gap. The melt's height is fixed by an assumed volume for each oxide, which the added thickness mostly repeats.", "note": "This is one small glass. Its step scatters from glass to glass by 0.6 to 1.2 V, depending on the layer, so only the mean of many is a prediction. A state's shares are as the DFT code divides it among the atoms, and another division would give other shares.", "zero_of_the_shifts": "The blank only adds HfO₂ to HfO₂, which should shift nothing, yet its vacuum step lies 0.26 ± 0.05 V from that of the stack with no layer, for an unknown cause. So the zero of these shifts is unsure by about that much, and those from the blank were mostly more negative than the measured ones. This layer's mean shift is negative from the blank and positive from the stack with no layer, so the calculation doesn't show which way it moves a threshold.", "threshold_shift_of_all_cells_V": {"mean": -0.186, "standard_error": 0.068, "cells": 127, "mean_from_the_stack_with_no_layer": 0.075}, "r2SCAN": {"vacuum_step_hafnia_less_silica_eV": 0.157, "slab_gap_eV": 3.923, "highest_filled_state_shares": {"O": 0.95, "Si": 0.0, "Hf": 0.05, "Zr": 0.0, "Mg": 0.0}, "lowest_empty_state_shares": {"O": 0.42, "Si": 0.07, "Hf": 0.05, "Zr": 0.45, "Mg": 0.01}, "threshold_shift_V": -1.552, "largest_force_left_eV_per_angstrom": 0.095, "dopants": {"Mg": {"effective_coordination_number": 4.6, "oxygen_bond_angstrom": 2.078, "share_of_its_oxygens_on_Si": 0.56, "share_of_its_oxygens_on_Hf": 0.56}, "Zr": {"effective_coordination_number": 5.22, "oxygen_bond_angstrom": 2.07, "share_of_its_oxygens_on_Si": 0.53, "share_of_its_oxygens_on_Hf": 0.58}}, "Si_O_Si_bridges": 38, "oxygens_on_one_Si": 20, "O_O_bonds": 0}, "structure_from_the_learned_potentials": {"cell_angstrom": [10.5, 10.5, 29.0], "elements": "O O Si O Si O O O O O Si Si O O O O O O O Si O O Si O O O O O Si O O O O Si O Si O Si O O Si O O O Si O O O Si O Si Si Si Si Si O O O O O O O O O Si Si Si Si O Si O Si O O O Hf O O O O O O O Hf Hf O O O O O Hf Hf O O O O O O Hf Hf O O Hf O Hf O O Hf Hf O Hf Hf O O Hf O Hf O O Hf O O O O O O Hf O Hf O O Hf O O O Hf O Hf Hf O O Hf Hf O O O Zr O Mg Mg O O O Mg O Zr Zr O O O Mg Zr O O", "tags": "11101100100001111100010011001010101110101001101101000000001100000111111121221212111222211121221111211111122112211222122221212222112211121122211211111111111111111111", "positions_angstrom": [[4.171, 2.915, 11.271], [10.203, 4.711, 9.707], [1.233, 0.692, 9.471], [2.556, 7.418, 8.936], [4.591, 9.677, 13.119], [6.551, 1.809, 12.157], [2.048, 0.667, 8.109], [3.734, 3.728, 6.176], [1.338, 9.658, 10.036], [0.396, 8.59, 7.892], [4.088, 7.032, 8.586], [5.14, 9.681, 7.057], [4.251, 5.845, 7.498], [4.258, 0.724, 12.778], [9.469, 7.345, 15.286], [4.355, 4.323, 16.071], [0.325, 7.266, 10.176], [10.457, 5.574, 12.189], [7.866, 5.01, 7.787], [4.957, 4.532, 6.86], [5.914, 10.472, 8.258], [8.005, 0.08, 9.899], [1.022, 4.642, 8.75], [4.654, 8.32, 7.796], [8.953, 2.277, 11.068], [6.384, 8.847, 10.432], [7.579, 8.41, 8.087], [7.849, 2.363, 8.526], [5.004, 2.189, 12.494], [9.134, 9.117, 6.015], [6.728, 1.016, 16.001], [1.551, 3.405, 7.838], [6.906, 4.446, 10.114], [1.189, 8.236, 9.24], [7.568, 4.656, 12.607], [10.009, 5.998, 10.717], [3.93, 6.753, 15.834], [7.139, 3.821, 8.606], [9.962, 3.528, 14.279], [9.204, 5.132, 5.644], [3.974, 5.641, 16.974], [6.347, 9.361, 5.982], [3.873, 10.435, 6.384], [2.218, 4.433, 9.948], [5.378, 7.756, 11.108], [7.524, 7.031, 5.9], [6.213, 6.661, 11.997], [0.257, 8.208, 18.553], [2.306, 0.413, 6.526], [1.926, 1.763, 10.43], [7.704, 5.474, 6.238], [7.001, 9.549, 9.082], [0.225, 5.644, 6.031], [2.143, 3.384, 6.296], [7.676, 8.526, 6.462], [5.615, 3.677, 8.077], [6.231, 4.824, 5.832], [2.024, 1.841, 5.792], [4.832, 6.767, 9.964], [10.215, 1.138, 9.079], [0.423, 7.21, 5.575], [0.58, 5.734, 7.625], [1.295, 9.807, 5.86], [1.266, 4.502, 5.467], [0.193, 8.676, 6.3], [2.567, 3.154, 10.981], [7.248, 5.497, 11.304], [8.766, 1.549, 9.647], [8.45, 6.427, 10.752], [9.147, 3.399, 15.729], [4.244, 8.569, 11.933], [10.064, 8.444, 14.191], [9.131, 6.755, 21.699], [4.117, 2.981, 19.306], [7.382, 9.508, 23.472], [5.634, 8.219, 23.092], [3.703, 0.192, 19.889], [2.136, 4.235, 21.509], [2.249, 10.258, 17.772], [3.886, 1.825, 23.531], [1.178, 5.705, 15.315], [9.721, 4.412, 16.872], [5.389, 5.828, 17.85], [9.138, 2.976, 23.097], [0.383, 0.391, 21.998], [5.64, 4.227, 21.512], [0.387, 1.825, 23.526], [6.179, 9.473, 13.354], [5.583, 0.324, 18.149], [8.728, 2.772, 19.035], [9.132, 8.22, 23.091], [6.885, 7.186, 17.061], [3.879, 9.509, 23.466], [7.383, 7.067, 23.519], [6.478, 6.437, 15.232], [3.728, 8.143, 19.529], [5.232, 8.454, 17.386], [7.247, 8.282, 19.048], [7.383, 5.636, 21.992], [9.086, 4.667, 19.027], [7.591, 0.299, 19.849], [6.356, 3.094, 17.791], [7.645, 1.429, 18.165], [4.207, 1.409, 16.294], [2.042, 9.165, 19.448], [3.881, 7.069, 23.518], [3.883, 4.264, 23.464], [2.28, 4.234, 19.357], [3.392, 1.408, 18.235], [0.379, 9.51, 23.463], [3.882, 5.638, 21.992], [0.08, 6.558, 16.772], [7.355, 5.268, 19.855], [7.388, 1.823, 23.533], [3.884, 0.391, 22.004], [0.385, 4.266, 23.46], [5.406, 9.187, 19.386], [5.637, 9.478, 21.514], [2.134, 6.757, 21.694], [5.638, 2.973, 23.099], [2.136, 1.505, 21.71], [7.189, 8.988, 15.843], [5.633, 6.751, 21.702], [0.416, 5.197, 19.679], [2.131, 9.481, 21.508], [9.136, 4.23, 21.509], [2.136, 2.977, 23.095], [5.637, 1.502, 21.717], [5.677, 2.827, 15.82], [1.809, 2.585, 18.401], [9.134, 1.506, 21.713], [7.385, 0.388, 22.005], [7.587, 3.476, 15.132], [8.683, 6.427, 17.756], [3.925, 5.381, 19.973], [2.132, 8.221, 23.088], [2.579, 5.462, 17.76], [5.564, 4.375, 19.381], [0.383, 5.64, 21.987], [7.388, 4.264, 23.467], [9.128, 9.48, 21.512], [9.103, 9.272, 19.386], [2.475, 7.514, 14.692], [0.384, 7.07, 23.514], [3.008, 5.895, 13.478], [3.858, 9.215, 14.514], [1.202, 4.848, 13.501], [8.502, 0.981, 13.647], [7.598, 10.353, 12.267], [0.587, 9.691, 16.956], [8.752, 8.814, 13.296], [0.325, 10.378, 19.941], [5.059, 3.16, 13.819], [4.823, 5.43, 14.36], [10.362, 9.798, 15.122], [8.527, 0.114, 15.42], [5.289, 10.019, 16.213], [9.143, 1.89, 16.375], [1.433, 8.012, 16.304], [8.99, 10.268, 17.613], [7.218, 7.829, 14.09], [8.333, 2.85, 12.901], [1.918, 3.359, 12.437], [0.92, 8.004, 13.474]]}, "structure_after_r2SCAN": {"cell_angstrom": [10.5, 10.5, 29.0], "elements": "O O Si O Si O O O O O Si Si O O O O O O O Si O O Si O O O O O Si O O O O Si O Si O Si O O Si O O O Si O O O Si O Si Si Si Si Si O O O O O O O O O Si Si Si Si O Si O Si O O O Hf O O O O O O O Hf Hf O O O O O Hf Hf O O O O O O Hf Hf O O Hf O Hf O O Hf Hf O Hf Hf O O Hf O Hf O O Hf O O O O O O Hf O Hf O O Hf O O O Hf O Hf Hf O O Hf Hf O O O Zr O Mg Mg O O O Mg O Zr Zr O O O Mg Zr O O", "tags": "11101100100001111100010011001010101110101001101101000000001100000111111121221212111222211121221111211111122112211222122221212222112211121122211211111111111111111111", "positions_angstrom": [[4.137, 2.834, 11.113], [10.168, 4.682, 9.647], [1.185, 0.674, 9.442], [2.556, 7.418, 8.936], [4.432, 9.583, 13.022], [6.443, 1.651, 11.964], [2.048, 0.667, 8.109], [3.734, 3.728, 6.176], [1.315, 9.654, 10.033], [0.396, 8.59, 7.892], [4.088, 7.032, 8.586], [5.14, 9.681, 7.057], [4.251, 5.845, 7.498], [4.116, 0.622, 12.633], [9.293, 7.1, 15.08], [4.15, 4.043, 15.915], [0.322, 7.228, 10.142], [10.374, 5.464, 12.118], [7.866, 5.01, 7.787], [4.957, 4.532, 6.86], [5.914, 10.472, 8.258], [8.007, 0.065, 9.876], [1.022, 4.642, 8.75], [4.654, 8.32, 7.796], [8.942, 2.279, 11.032], [6.389, 8.858, 10.448], [7.579, 8.41, 8.087], [7.849, 2.363, 8.526], [4.915, 2.056, 12.334], [9.134, 9.117, 6.015], [6.592, 0.764, 15.871], [1.551, 3.405, 7.838], [6.889, 4.426, 10.108], [1.189, 8.236, 9.24], [7.55, 4.62, 12.589], [9.978, 5.966, 10.666], [3.696, 6.492, 15.72], [7.139, 3.821, 8.606], [9.838, 3.301, 14.15], [9.204, 5.132, 5.644], [3.737, 5.35, 16.829], [6.347, 9.361, 5.982], [3.873, 10.435, 6.384], [2.19, 4.442, 9.955], [5.38, 7.725, 11.076], [7.524, 7.031, 5.9], [6.229, 6.661, 11.977], [0.006, 7.843, 18.353], [2.306, 0.413, 6.526], [1.825, 1.776, 10.377], [7.704, 5.474, 6.238], [7.001, 9.549, 9.082], [0.225, 5.644, 6.031], [2.143, 3.384, 6.296], [7.676, 8.526, 6.462], [5.615, 3.677, 8.077], [6.231, 4.824, 5.832], [2.024, 1.841, 5.792], [4.896, 6.732, 9.913], [10.176, 1.094, 9.01], [0.423, 7.21, 5.575], [0.58, 5.734, 7.625], [1.295, 9.807, 5.86], [1.266, 4.502, 5.467], [0.193, 8.676, 6.3], [2.535, 3.12, 10.935], [7.252, 5.47, 11.295], [8.758, 1.538, 9.632], [8.422, 6.412, 10.692], [9.046, 3.1, 15.605], [4.164, 8.496, 11.799], [9.909, 8.233, 14.036], [8.879, 6.346, 21.501], [3.881, 2.62, 19.126], [7.129, 9.099, 23.274], [5.382, 7.81, 22.894], [3.472, -0.179, 19.683], [1.884, 3.826, 21.311], [2.044, 9.948, 17.587], [3.633, 1.416, 23.333], [1.027, 5.505, 15.199], [9.591, 4.122, 16.746], [5.158, 5.529, 17.696], [8.886, 2.568, 22.899], [0.131, -0.018, 21.8], [5.387, 3.818, 21.314], [0.135, 1.416, 23.328], [6.009, 9.396, 13.346], [5.359, 0.022, 17.96], [8.539, 2.429, 18.82], [8.88, 7.811, 22.893], [6.645, 6.88, 16.913], [3.627, 9.101, 23.269], [7.131, 6.659, 23.321], [6.25, 6.173, 15.061], [3.494, 7.778, 19.295], [4.999, 8.176, 17.175], [6.996, 7.949, 18.846], [7.131, 5.227, 21.794], [8.86, 4.325, 18.851], [7.356, -0.061, 19.654], [6.152, 2.792, 17.635], [7.448, 1.079, 17.994], [4.065, 1.138, 16.076], [1.829, 8.82, 19.244], [3.628, 6.661, 23.32], [3.631, 3.856, 23.266], [2.036, 3.862, 19.155], [3.201, 1.078, 18.006], [0.127, 9.102, 23.265], [3.63, 5.23, 21.794], [-0.14, 6.318, 16.632], [7.114, 4.906, 19.662], [7.135, 1.414, 23.335], [3.632, -0.018, 21.806], [0.133, 3.857, 23.262], [5.145, 8.86, 19.182], [5.385, 9.069, 21.316], [1.882, 6.349, 21.496], [5.386, 2.565, 22.901], [1.884, 1.097, 21.512], [7.028, 8.692, 15.713], [5.381, 6.343, 21.504], [0.182, 4.836, 19.509], [1.879, 9.072, 21.311], [8.884, 3.822, 21.311], [1.884, 2.568, 22.897], [5.384, 1.094, 21.519], [5.516, 2.572, 15.692], [1.614, 2.25, 18.116], [8.882, 1.097, 21.515], [7.133, -0.02, 21.808], [7.478, 3.21, 15.027], [8.448, 6.116, 17.555], [3.669, 5.014, 19.774], [1.88, 7.813, 22.89], [2.337, 5.124, 17.586], [5.32, 4.032, 19.203], [0.13, 5.232, 21.789], [7.136, 3.855, 23.269], [8.875, 9.072, 21.314], [8.866, 8.913, 19.196], [2.298, 7.333, 14.575], [0.132, 6.661, 23.316], [2.848, 5.74, 13.342], [3.657, 9.051, 14.365], [1.065, 4.646, 13.428], [8.35, 0.817, 13.49], [7.44, 10.186, 12.153], [0.343, 9.486, 16.807], [8.572, 8.65, 13.18], [0.081, 10.003, 19.728], [5.008, 3.013, 13.658], [4.617, 5.187, 14.24], [10.196, 9.585, 14.96], [8.341, -0.158, 15.218], [5.15, 9.737, 16.017], [9.064, 1.573, 16.174], [1.195, 7.797, 16.146], [8.777, 9.955, 17.431], [7.098, 7.54, 13.972], [8.161, 2.717, 12.85], [1.95, 3.217, 12.418], [0.77, 7.826, 13.315]]}, "run_times": ["melt and quench of 2 cells with the learned potential PET-MAD, 64 runs (164 atoms): 2,145 to 4,724 s each on 4 vCPUs (AMD EPYC, Intel Xeon).", "r²SCAN relaxation, 127 runs (164 atoms): 98 to 1,416 s each on 16 vCPUs (AMD EPYC, Intel Xeon).", "HSE06 single point, 4 runs (164 atoms): 370 to 740 s each on 16 vCPUs (AMD EPYC, Intel Xeon)."]}